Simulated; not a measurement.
{"formula": "SrGa2TiO6", "space_group": "C2/c", "property": "effective masses", "method": {"name": "r²SCAN without spin–orbit coupling or phonons, as the bare bands' conductivity masses, averaged over each edge's carriers at 300 K", "program": "The DFT code and BoltzTraP2 26.3.1", "known_error": "We have no test on bands as narrow as its holes', whose masses depend strongly on the functional, and whose real carriers often hop as small polarons, while in our tests the electrons' masses of 12 semiconductors were 8% off HSE06's."}, "notes": ["A carrier's mass is the harmonic mean over directions.", "The distance to the next band is the least at one k-point, among the states within 0.1 eV of the edge.", "Coordinates of k are in the reciprocal axes of the conventional cell.", "The remaining notes are on the crystal's structure and ground state.", "In a wide-gap oxide of Ti, V, Nb, Ta, Mo or W, the gap in r²SCAN is typically 0 to 15% below the measured edge of absorption, by our tests."], "values": {"electron_mass_mₑ": 1.7, "electron_masses_by_direction_mₑ": {"at 17° from [10−1]": 1.3, "at 5° from [101]": 1.7, "along b": 2.6}, "electron_density_of_states_mass_mₑ": 2.1, "effective_density_of_conduction_states_at_300_K_per_cm3": 7.9e+19, "conduction_bottom_at": "Γ", "distance_to_the_next_conduction_band_eV": 0.15, "hole_mass_mₑ": 6.0, "hole_masses_by_direction_mₑ": {"at 5° from a": 3.9, "along b": 8.2, "at 5° from the normal to the ab plane": 8.2}, "hole_density_of_states_mass_mₑ": 10, "effective_density_of_valence_states_at_300_K_per_cm3": 8.4e+20, "valence_top_at": "near k = (0.51, 0.53, −0.19)", "distance_to_the_next_valence_band_eV": 0.0}, "structure": {"cell": {"a": 8.935, "b": 11.203, "c": 6.217, "beta": 115.97}, "sites": [["Sr", "4e", 0, 0.1083, 0.25], ["Ga", "8f", 0.1291, 0.4249, 0.1645], ["Ti", "4e", 0, 0.8032, 0.25], ["O", "8f", 0.0945, 0.2684, 0.0414], ["O", "8f", 0.1224, 0.4471, 0.4636], ["O", "8f", 0.1312, 0.0876, 0.697]], "relaxed_in": "r²SCAN", "starting_structure": "a calculated one from the Alexandria database"}, "ground_state": {"method": "r²SCAN", "program": "dft", "energy_above_hull_meV_per_atom": 105, "magnetic_order": "none"}, "run_times": {"this_property": ["r²SCAN single point with band energies, 5 runs (20 atoms, 36 k-points): from 8 s (bands at 264 k-points) to 50 s (bands at 320 k-points) on 16 vCPUs, summing to 2.2 min.", "r²SCAN single point with band energies, 2 runs (20 atoms, 36 k-points): 20 s (bands at 1 k-point) and 28 s (bands at 14 k-points) on 4 vCPUs (Intel Xeon).", "BoltzTraP2, band interpolation and Boltzmann transport (20 atoms, 8 bands, 595 irreducible k-points): 26 s on 4 vCPUs (AMD EPYC).", "Together these used 41 vCPU-minutes."]}}